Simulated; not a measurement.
{"formula": "Ca3AuN", "space_group": "Pnma", "property": "Bader charges", "method": {"name": "r²SCAN, with Bader's analysis of the density", "program": "our DFT code", "known_error": "In our tests on over 100 crystals, our DFT code's and VASP's mean charges of an element differed by 0.01 e in the median, and by about 0.3 e at most, in perchlorates, where our DFT code's match a calculation with all the electrons."}, "notes": ["A Bader charge is not an oxidation state: in a salt it's usually smaller, and in an alloy it also counts how the atoms share the space.", "Our own script averages the atoms' charges, and gives any maximum of the density on a bond between two like atoms of a non-metal or metalloid to those atoms.", "Electrons between the atoms, as in an electride, count as an atom's unless the density has a maximum there.", "The values leave out spin–orbit coupling."], "values": {"mean_charges_e": {"Ca": 1.36, "Au": -2.02, "N": -2.05}, "mean_basin_volumes_Å3": {"Ca": 14.6, "Au": 47.0, "N": 20.0}}, "structure": {"cell": {"a": 6.793, "b": 9.611, "c": 6.797}, "sites": [["Ca", "4c", 0.0017, 0.25, 0.033], ["Ca", "8d", 0.235, 0.0168, 0.735], ["Au", "4c", 0.4926, 0.25, 0.9982], ["N", "4a", 0, 0, 0]], "relaxed_in": "r²SCAN", "starting_structure": "a calculated one from the Alexandria database"}, "ground_state": {"method": "r²SCAN", "program": "our DFT code", "energy_above_hull_meV_per_atom": 30, "magnetic_order": "none"}, "notes_on_the_results": {"notes": ["The remaining notes are on the crystal's structure and ground state.", "Spin–orbit coupling takes the ground state's density of states at the Fermi level from 0.53 to 0.39 per eV per atom."]}, "run_times": {"this_property": ["Our DFT code, r²SCAN single point with Bader charges (20 atoms, 200 k-points): 24 s on 16 vCPUs (Intel Xeon)."]}}